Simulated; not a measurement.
{"formula": "Cu12Zn3Si", "space_group": "P4/mmm", "property": "relaxed structure and formation energy", "method": {"name": "r²SCAN", "program": "dft", "known_error": "On alloys and other crystals with few anions or none in our tests, it missed measured formation enthalpies by 0.05 eV per atom and volumes by 1.5% on average. Its competing phases and elements may have used any of our builds. Put on one zero, their energies agreed within 0.13 meV per atom in nine of ten, but about one magnetic run in fifty ended in another state."}, "notes": ["A learned potential took the relaxation's first steps, and DFT finished it. No distortion of lower symmetry was looked for, except any that an order of spins or orbitals brings, so the crystal may be unstable against one.", "The hull is built from a list of measured and predicted phases of these elements, in the same method. Most of those were relaxed by a learned potential and then loosely by DFT, which in a few left the potential's cell as it was.", "In our tests the cohesive energies of 22 transition metals missed by 0.4 eV per atom on average, and a compound carries its elements' errors in proportion.", "The states at the Fermi level are averaged over about 0.1 eV.", "A label such as Cu1 counts that element's sites, in the structure's order.", "The formation energy is relative to fcc Cu, hcp Zn and diamond Si.", "Our list of phases has no other structure of this formula, so none was compared."], "structure": {"cell": {"a": 3.629, "c": 14.374}, "sites": [["Cu", "1a", 0, 0, 0], ["Cu", "1b", 0, 0, 0.5], ["Cu", "2g", 0, 0, 0.2519], ["Cu", "4i", 0, 0.5, 0.1258], ["Cu", "4i", 0, 0.5, 0.3789], ["Zn", "1c", 0.5, 0.5, 0], ["Zn", "2h", 0.5, 0.5, 0.2513], ["Si", "1d", 0.5, 0.5, 0.5]], "relaxed_in": "r²SCAN", "before_relaxation": {"source": "a calculated one from the Alexandria database", "space_group": "P4/mmm", "cell": {"a": 3.63, "c": 14.978}, "sites": [["Cu", "1a", 0, 0, 0], ["Cu", "1b", 0, 0, 0.5], ["Cu", "2g", 0, 0, 0.2526], ["Cu", "4i", 0, 0.5, 0.1258], ["Cu", "4i", 0, 0.5, 0.3793], ["Zn", "1c", 0.5, 0.5, 0], ["Zn", "2h", 0.5, 0.5, 0.2517], ["Si", "1d", 0.5, 0.5, 0.5]]}}, "values": {"formation_energy_eV_per_atom": -0.07, "energy_above_hull_meV_per_atom": 9, "cohesive_energy_eV_per_atom": 3.56, "band_gap_eV": 0.0, "states_at_fermi_level_per_eV_per_atom": 0.29, "unenhanced_sommerfeld_coefficient_mJ_per_K2_per_mol_of_atoms": 0.68, "density_g_per_cm3": 8.66, "volume_Å3_per_atom": 11.83, "magnetic_order": "none", "dimensions_of_bonding": 3, "is_polar": false, "nearest_neighbours_Å": {"Cu–Cu": 2.51, "Cu–Si": 2.51, "Cu–Zn": 2.56}, "neighbours": {"Cu1, Cu3 and Cu4": "8 Cu at 2.56 to 2.57 Å and 4 Zn at 2.56 to 2.57 Å [cuboctahedron]", "Cu2": "8 Cu at 2.51 Å and 4 Si at 2.57 Å [cuboctahedron]", "Cu5": "8 Cu (2 at 2.51 and 6 at 2.57 Å), 2 Si at 2.51 Å and 2 Zn at 2.58 Å [cuboctahedron]", "Zn1 and Zn2": "12 Cu at 2.56 to 2.58 Å [cuboctahedron]", "Si": "12 Cu (8 at 2.51 and 4 at 2.57 Å) [cuboctahedron]"}, "shortest_distances_of_other_pairs_Å": {"Zn–Si": 3.57, "Zn–Zn": 3.61, "Si–Si": 3.63}, "lowest_mixture_of_other_formulas": [{"formula": "Cu3Zn", "space_group": "Pm-3m", "share_of_atoms": 0.645, "formation_energy_eV_per_atom": -0.076, "structure_is_by_analogy": true}, {"formula": "Cu4Si", "space_group": "P2_13", "share_of_atoms": 0.312, "formation_energy_eV_per_atom": -0.081, "structure_is_from": "our own calculations"}, {"formula": "Cu5Zn8", "space_group": "I-43m", "share_of_atoms": 0.043, "formation_energy_eV_per_atom": -0.126, "structure_is_from": "the Materials Project"}], "energy_above_that_mixture_meV_per_atom": 9}, "notes_on_the_results": {"notes": ["The relaxed crystal is itself among the listed phases, one from Alexandria.", "No lower state came from starting with parallel spins."]}, "run_times": {"relaxation_and_ground_state": ["The learned potential PET-MAD, first guess at the structure, which DFT may not use (16 atoms): 13 s on 4 vCPUs (Intel Xeon).", "r²SCAN single point, 4 runs (16 atoms): from 11 s (196 k-points, light settings) to 19 s (196 k-points, spin-polarised, light settings) on 4 vCPUs (AMD EPYC), summing to 62 s.", "r²SCAN single point (16 atoms, 1,176 k-points): 16 s on 16 vCPUs (AMD EPYC).", "r²SCAN relaxation, 2 runs (16 atoms): 16 s (200 k-points, 6 steps) and 31 s (1,176 k-points, 5 steps) on 16 vCPUs (AMD EPYC).", "r²SCAN single point with band energies (16 atoms, 256 k-points, bands at 141 k-points): 18 s on 16 vCPUs (AMD EPYC).", "Together these used 27 vCPU-minutes."]}}